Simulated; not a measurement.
{"formula": "YAl3N4", "space_group": "Cm", "property": "effective masses", "method": {"name": "r²SCAN without spin–orbit coupling or phonons, as the bare bands' conductivity masses, averaged over each edge's carriers at 300 K", "program": "The DFT code and BoltzTraP2 26.3.1", "known_error": "In our tests against HSE06 with spin–orbit coupling, r²SCAN's mean masses were 8% off for the electrons of 12 semiconductors and 13% off for the holes of nine, which were mostly too light."}, "notes": ["A carrier's mass is the harmonic mean over directions.", "The distance to the next band is the least at one k-point, among the states within 0.1 eV of the edge.", "Values are capped at 50 mₑ. A heavier mass is only rough, and the interpolation's noise can make it far too light.", "Coordinates of k are in the reciprocal axes of the conventional cell.", "The remaining notes are on the crystal's structure and ground state.", "The gap in r²SCAN is typically 20 to 30% too narrow, by our tests."], "values": {"electron_mass_mₑ": 0.3, "electron_masses_by_direction_mₑ": {"at 2° from the normal to the ab plane": 0.27, "along b": 0.28, "at 2° from a": 0.35}, "electron_density_of_states_mass_mₑ": 0.29, "effective_density_of_conduction_states_at_300_K_per_cm3": 3.9e+18, "conduction_bottom_at": "Γ", "distance_to_the_next_conduction_band_eV": 1.3, "hole_mass_mₑ": 3.0, "hole_masses_by_direction_mₑ": {"along c": 1.5, "along b": 3.0, "normal to the bc plane": "over 50"}, "hole_density_of_states_mass_mₑ": 6.2, "effective_density_of_valence_states_at_300_K_per_cm3": 3.9e+20, "valence_top_at": "zone-boundary point k = (0.5, 0.5, −0.5)", "distance_to_the_next_valence_band_eV": 0.23}, "structure": {"cell": {"a": 11.845, "b": 3.27, "c": 5.734, "beta": 118.32}, "sites": [["Y", "2a", 0, 0, 0], ["Al", "2a", 0.236, 0, 0.8851], ["Al", "2a", 0.4981, 0, 0.4855], ["Al", "2a", 0.7509, 0, 0.4139], ["N", "2a", 0.0531, 0, 0.6809], ["N", "2a", 0.3038, 0, 0.2897], ["N", "2a", 0.5733, 0, 0.2668], ["N", "2a", 0.7878, 0, 0.784]], "relaxed_in": "r²SCAN", "starting_structure": "an ordered model of a disordered alloy, made by putting other elements into a structure from the Materials Project or the Crystallography Open Database and relaxing it with the learned potential PET-OMat"}, "ground_state": {"method": "r²SCAN", "program": "dft", "energy_above_hull_meV_per_atom": 276, "magnetic_order": "none"}, "notes_on_the_results": {"notes": ["Holes, whose edge lies at the zone-boundary point k = (0.5, 0.5, −0.5): 1.51 mₑ along c, 2.96 along b and 170 normal to the bc plane, with a harmonic mean of 2.98. Their density-of-states mass, with all bands and valleys, is 6.25 mₑ. At the edge's own wavevector, the next band lies 0.35 eV lower. Among the states within 0.1 eV of the edge, that vertical distance falls to about 0.23 eV."]}, "run_times": {"this_property": ["r²SCAN single point with band energies, 2 runs (8 atoms, 96 k-points): 11 s (bands at 266 k-points) and 16 s (bands at 146 k-points) on 4 vCPUs (AMD EPYC).", "r²SCAN single point with band energies, 3 runs (8 atoms, 96 k-points): from 4 s (bands at 320 k-points) to 8 s (bands at 300 k-points) on 16 vCPUs (AMD EPYC), summing to 18 s.", "BoltzTraP2, band interpolation and Boltzmann transport (8 atoms, 3 bands, 672 irreducible k-points): 9 s on 4 vCPUs (AMD EPYC).", "Together these used 7.2 vCPU-minutes."]}}